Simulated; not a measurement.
{"material": "amorphous Sb₄₃S₅₇", "family": "infrared chalcogenide glasses", "design": {"base": "S", "second": "Sb", "second_percent": 43, "third": null, "third_percent": 0, "fourth": null, "fourth_percent": 0}, "nominal_atomic_percent": {"S": 57.0, "Sb": 43.0}, "method": "One cell of this glass, which learned potentials quenched from the melt and DFT then relaxed. One cell's values scatter about the glass's. The melts were cooled under a load, which was chosen to bring six trial glasses near their measured densities. So fast a quench leaves more disorder than a real glass has, and the composition may really crystallise or unmix. VASP then calculated the cells in r²SCAN+rVV10 at one k-point, without spin. A cell counts as relaxed if no force is over 0.15 eV/Å. A learned potential proposes how the ions follow a strain or a field, and directions in which it slides are pinned. That can leave one cell's modulus a fifth too high. The moduli are Voigt's averages, an upper bound. Neighbours are counted within 0.4 Å of the sum of their covalent radii but not across four-membered rings, and their means are over the atoms. The mean bond length averages each kind of bond's median. The formation energy is from the elements' crystals and molecules, whose runs had their own cutoff and k-meshes, with no correction. The electrons' responses are plain r²SCAN's. The spectrum is of independent electrons on a finer mesh, with the empty bands raised by HSE06's shift. Tauc's line is fitted where α is 100,000 to 400,000 per cm. The index is at 1550 nm, from that spectrum alone. The index leaves out the defects' absorption, below the Tauc gap or under 0.25 eV in r²SCAN. A nearly gapless cell's index can be a fifth from the others'.", "check_against_measurements": {"summary": "Against measurements on chalcogenide films and glasses, this method's mean error, and its root-mean-square error in a change, were: density 3% low and 4% (32 cases, and 1 with no value); Young's modulus 14% low and 20% (32 cases); index 7% high and 11% (18 cases); dielectric constant κ 4% high and 24% (8 cases, and 2 with no value); Tauc gap 22% low and 29% (27 cases). Over amorphous materials of all sorts, they were 1% high and 2% for 50 bond lengths, and 1% high and 13% for 53 coordination numbers. Between like materials the Tauc gap did no better than predicting no change. There were too few cases to judge dielectric constant κ. No formation energy or thermal conductivity was compared.", "properties": {"density": {"bar": "met", "least_change_taken_as_resolved": "10%"}, "Young's modulus": {"bar": "missed, with an error in a change of 20%, against a bar of 13% and 44% for predicting no change", "least_change_taken_as_resolved": "22%"}, "refractive index": {"bar": "missed, with an error in a change of 11%, against a bar of 3.5% and 22% for predicting no change", "least_change_taken_as_resolved": "13%"}, "mean bond length": {"bar": "missed, with an error in a change of 2.7% among films, against a bar of 2% and 22% for predicting no change", "least_change_taken_as_resolved": "4%"}, "mean coordination number": {"bar": "missed, with an error in a change of 13% (15% among films), against a bar of 10% and 69% for predicting no change", "least_change_taken_as_resolved": "17%"}}, "failed": {"Tauc gap, between like materials": "an error in a change of 29%, against a bar of 9% and 24% for predicting no change"}}, "atoms_in_the_cell": {"S": 58, "Sb": 44}, "density_g_per_cm3": 4.205, "youngs_modulus_gpa": 20.268, "mean_coordination": 2.451, "mean_bond_length_angstrom": 2.527, "formation_energy_ev_per_atom": -0.189, "static_dielectric_constant": 20.538, "refractive_index": 2.906, "tauc_gap_ev": 1.625, "bulk_modulus_gpa": 16.129, "shear_modulus_gpa": 7.853, "electronic_dielectric_constant": 8.307, "hse06_gap_between_levels_at_gamma_ev": 1.537, "failures": [], "structure_from_the_learned_potential": {"cubic_cell_side_angstrom": 14.224, "positions_angstrom": {"S": [[9.3, 3.354, 6.181], [6.782, 10.745, 11.63], [7.709, 0.657, 8.274], [1.698, 2.725, 4.118], [9.157, 7.354, 5.053], [11.719, 8.88, 2.527], [4.406, 5.299, 3.38], [3.131, 13.915, 4.257], [6.668, 7.92, 14.123], [3.033, 1.422, 0.854], [0.189, 10.497, 9.272], [11.392, 0.401, 13.2], [2.292, 7.596, 10.998], [11.258, 11.704, 5.234], [5.335, 13.768, 13.082], [0.647, 5.699, 6.008], [11.258, 5.642, 2.674], [3.743, 11.344, 10.199], [6.657, 11.486, 8.036], [5.103, 8.286, 8.804], [12.396, 8.294, 6.55], [8.082, 5.017, 1.741], [11.084, 9.266, 10.204], [10.113, 7.744, 13.566], [1.346, 4.202, 12.456], [13.167, 6.659, 11.851], [1.736, 9.105, 6.317], [2.89, 3.63, 7.191], [4.098, 0.807, 9.121], [11.039, 4.374, 13.721], [8.293, 13.211, 5.195], [3.733, 8.642, 2.236], [13.103, 13.578, 8.005], [8.529, 12.532, 14.123], [5.803, 2.193, 5.596], [12.725, 2.721, 6.521], [14.198, 13.491, 0.343], [13.516, 14.14, 4.683], [13.272, 2.506, 1.856], [10.574, 12.487, 10.409], [4.03, 4.497, 10.35], [12.526, 3.657, 10.53], [10.295, 6.075, 8.302], [6.308, 5.501, 7.099], [5.313, 8.632, 5.309], [6.7, 2.295, 11.084], [8.163, 1.834, 0.056], [7.692, 7.18, 10.872], [0.435, 0.883, 11.422], [0.641, 5.856, 2.265], [2.064, 12.597, 7.137], [12.068, 10.605, 13.446], [8.391, 10.395, 3.141], [6.062, 13.691, 2.389], [3.242, 11.695, 0.856], [0.92, 8.093, 0.13], [5.449, 4.481, 13.532], [0.897, 11.297, 3.503]], "Sb": [[4.5, 1.32, 3.051], [2.907, 6.151, 7.01], [10.237, 3.612, 1.67], [11.209, 6.215, 6.008], [5.653, 7.436, 3.145], [7.143, 4.168, 5.152], [6.902, 7.92, 7.07], [13.893, 4.116, 3.714], [11.131, 1.987, 9.361], [11.368, 1.311, 5.043], [3.289, 7.472, 0.059], [0.972, 6.6, 9.135], [0.285, 0.953, 6.74], [9.035, 3.898, 8.577], [11.558, 11.18, 1.612], [9.7, 0.352, 11.411], [3.319, 11.569, 3.344], [13.579, 2.725, 12.633], [8.973, 10.829, 5.481], [6.23, 11.62, 13.898], [0.388, 8.719, 12.016], [9.341, 8.147, 2.689], [4.377, 10.509, 7.963], [4.469, 2.714, 12.026], [5.013, 2.994, 8.251], [6.478, 3.255, 1.181], [2.78, 4.94, 1.468], [8.386, 14.187, 1.716], [5.796, 8.479, 11.745], [8.087, 6.188, 13.178], [10.845, 7.03, 11.095], [0.094, 7.9, 4.988], [0.765, 0.913, 2.712], [10.777, 13.473, 6.991], [6.24, 0.013, 10.207], [2.872, 13.668, 13.644], [0.173, 11.095, 1.13], [13.238, 13.249, 12.258], [0.115, 11.031, 6.87], [6.357, 13.591, 6.666], [1.577, 3.878, 9.982], [1.645, 12.453, 9.592], [10.009, 10.637, 11.97], [12.139, 6.476, 0.413]]}}, "structure_relaxed_by_dft": {"cubic_cell_side_angstrom": 14.177, "positions_angstrom": {"S": [[9.481, 3.652, 6.083], [6.689, 10.831, 11.546], [7.634, 0.845, 8.275], [1.693, 2.694, 4.02], [9.273, 7.455, 5.215], [11.636, 8.761, 2.449], [4.261, 5.313, 3.632], [3.019, 13.922, 4.254], [6.722, 8.07, 14.157], [2.769, 1.505, 0.748], [0.233, 10.18, 9.076], [11.353, 0.441, 13.075], [2.197, 7.43, 10.934], [11.233, 11.666, 5.359], [5.354, 13.912, 13.188], [0.768, 5.698, 5.742], [10.9, 5.621, 2.599], [3.603, 11.269, 10.323], [6.552, 11.618, 8.194], [5.067, 8.283, 8.904], [12.61, 8.388, 6.172], [7.707, 4.568, 1.678], [10.901, 9.189, 10.21], [10.035, 7.63, 13.527], [1.344, 4.198, 12.208], [13.014, 6.539, 11.766], [1.932, 9.149, 6.053], [2.966, 3.559, 6.953], [4.045, 0.875, 9.326], [10.802, 4.159, 13.659], [8.286, 13.165, 5.359], [3.53, 8.636, 2.463], [13.092, 13.469, 8.149], [8.489, 12.208, 0.055], [6.694, 2.225, 4.884], [12.776, 2.688, 6.541], [14.128, 13.38, 0.251], [13.575, 14.001, 4.799], [13.127, 2.237, 1.883], [10.329, 12.385, 10.406], [3.893, 4.536, 10.05], [12.468, 3.58, 10.496], [10.938, 6.038, 8.256], [6.33, 5.467, 7.102], [5.401, 8.764, 5.406], [6.727, 2.65, 11.007], [8.407, 1.427, 0.294], [7.571, 7.2, 10.885], [0.457, 0.837, 11.388], [0.612, 5.592, 2.035], [2.07, 12.568, 7.238], [11.949, 10.597, 13.372], [8.402, 10.386, 3.261], [6.055, 13.638, 2.559], [3.124, 11.762, 0.949], [0.83, 8.022, 0.141], [5.141, 5.365, 13.129], [0.75, 11.213, 3.447]], "Sb": [[5.023, 1.694, 3.064], [2.932, 6.102, 6.907], [10.002, 3.437, 1.693], [11.417, 6.237, 5.85], [5.506, 7.452, 3.271], [7.395, 4.582, 4.976], [6.878, 7.896, 7.2], [13.773, 3.909, 3.556], [11.116, 1.945, 9.232], [11.489, 1.187, 5.087], [3.251, 7.548, 0.22], [0.914, 6.586, 8.967], [0.357, 0.873, 6.818], [9.278, 4.176, 8.484], [11.51, 11.07, 1.602], [9.6, 0.381, 11.32], [3.212, 11.655, 3.472], [13.576, 2.685, 12.616], [8.939, 10.782, 5.617], [6.112, 11.659, 13.833], [0.295, 8.568, 11.958], [9.257, 8.063, 2.784], [4.308, 10.513, 8.077], [4.569, 3.214, 12.133], [4.943, 3.013, 8.342], [6.371, 2.724, 0.655], [2.907, 4.913, 1.55], [8.438, 13.751, 1.987], [5.727, 8.543, 11.816], [7.684, 6.031, 13.158], [10.631, 6.97, 11.146], [0.349, 7.903, 4.642], [1.035, 0.769, 2.639], [10.789, 13.411, 7.128], [6.26, 0.258, 10.357], [2.746, 13.675, 13.577], [0.198, 10.985, 1.063], [13.12, 13.162, 12.144], [0.209, 10.9, 6.728], [6.3, 13.625, 6.752], [1.402, 3.824, 9.756], [1.453, 12.239, 9.64], [9.817, 10.51, 12.0], [11.939, 6.253, 0.365]]}}, "run_times": ["melt and quench on a learned NEP in LAMMPS, and an anneal on PET-MAD-S 1.6, 6 runs (98 to 102 atoms): 1,008 to 1,159 s each on 4 vCPUs (AMD EPYC).", "r²SCAN+rVV10 relaxation in VASP, 6 runs (98 to 102 atoms): 738 to 1,848 s each on 16 vCPUs (AMD EPYC, Intel Xeon).", "r²SCAN response to a field in VASP, 4 runs (98 to 102 atoms): 886 to 2,461 s each on 16 vCPUs (AMD EPYC).", "r²SCAN+rVV10 force constants in VASP, 4 runs (98 to 102 atoms): 440 to 758 s each on 16 vCPUs (AMD EPYC, Intel Xeon).", "r²SCAN+rVV10 elastic constants in VASP, 6 runs (98 to 102 atoms): 659 to 1,171 s each on 16 vCPUs (AMD EPYC, Intel Xeon).", "HSE06 levels in VASP, 4 runs (98 to 102 atoms): 141 to 190 s each on 16 vCPUs (AMD EPYC, Intel Xeon).", "r²SCAN optical spectrum in VASP, 4 runs (98 to 102 atoms): 268 to 616 s each on 16 vCPUs (AMD EPYC, Intel Xeon)."]}